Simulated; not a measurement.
{"formula": "La2Mo2O9", "space_group": "P1", "property": "electric field gradients and quadrupole couplings", "method": {"name": "r²SCAN", "program": "dft", "known_error": "In our tests on 74 crystals, 83 quadrupole couplings of various elements lay typically 10% from the measured ones, and within 25% four times in five, though small ones can be far off."}, "notes": ["The gradients are for atoms at rest. Vzz is the tensor's principal value of largest size. A coupling is the size of eQVzz/h, for the isotope's tabulated quadrupole moment Q (Stone, IAEA, INDC(NDS)-0833, 2021). A site's number counts its element's sites in the structure's order.", "The remaining notes are on the crystal's structure and ground state.", "In a wide-gap oxide of Ti, V, Nb, Ta, Mo or W, the gap in r²SCAN is typically 0 to 15% below the measured edge of absorption, by our tests."], "caution": "Some of these results are doubtful; see the notes after them.", "structure": {"cell": {"a": 7.049, "b": 7.21, "c": 7.323, "alpha": 93.56, "beta": 90.48, "gamma": 88.6}, "sites": [["La", "1a", 0, 0, 0], ["La", "1a", 0.2243, 0.4189, 0.3032], ["La", "1a", 0.5139, 0.2349, 0.8321], ["La", "1a", 0.744, 0.7601, 0.5812], ["Mo", "1a", 0.0463, 0.4173, 0.7728], ["Mo", "1a", 0.1914, 0.9126, 0.4744], ["Mo", "1a", 0.5294, 0.7876, 0.0215], ["Mo", "1a", 0.7017, 0.2966, 0.3609], ["O", "1a", 0.0478, 0.0057, 0.6553], ["O", "1a", 0.1965, 0.3296, 0.9676], ["O", "1a", 0.212, 0.0704, 0.3015], ["O", "1a", 0.2578, 0.3506, 0.6272], ["O", "1a", 0.3657, 0.681, 0.1657], ["O", "1a", 0.3533, 0.9614, 0.9479], ["O", "1a", 0.4094, 0.8444, 0.5642], ["O", "1a", 0.5364, 0.256, 0.1753], ["O", "1a", 0.5798, 0.5974, 0.8576], ["O", "1a", 0.5673, 0.4993, 0.4459], ["O", "1a", 0.6667, 0.1195, 0.5116], ["O", "1a", 0.7178, 0.8383, 0.1839], ["O", "1a", 0.7033, 0.9432, 0.8522], ["O", "1a", 0.8563, 0.2843, 0.8597], ["O", "1a", 0.9132, 0.2711, 0.2247], ["O", "1a", 0.9069, 0.4335, 0.5476], ["O", "1a", 1.02, 0.6583, 0.8346], ["O", "1a", 1.0519, 0.7246, 0.3853]], "relaxed_in": "r²SCAN", "starting_structure": "a calculated one from the Materials Project"}, "values": {"sites": {"La1": {"Vzz_1e21_V_per_m2": -14.6, "asymmetry": 0.97, "Vzz_axis": "towards a neighbouring O", "isotope": "139La", "quadrupole_coupling_size_MHz": 72.8, "highest_NQR_line_MHz": 14.0}, "La2": {"Vzz_1e21_V_per_m2": 9.11, "asymmetry": 0.74, "Vzz_axis": "at 90° to its shortest bond (to O)", "isotope": "139La", "quadrupole_coupling_size_MHz": 45.4, "highest_NQR_line_MHz": 9.15}, "La3": {"Vzz_1e21_V_per_m2": -14.6, "asymmetry": 0.81, "Vzz_axis": "at 34° to its shortest bond (to O)", "isotope": "139La", "quadrupole_coupling_size_MHz": 72.9, "highest_NQR_line_MHz": 14.5}, "La4": {"Vzz_1e21_V_per_m2": -16.8, "asymmetry": 0.85, "Vzz_axis": "at 20° to its shortest bond (to O)", "isotope": "139La", "quadrupole_coupling_size_MHz": 83.9, "highest_NQR_line_MHz": 16.6}, "Mo1": {"Vzz_1e21_V_per_m2": 10.7, "asymmetry": 0.13, "isotope": "95Mo", "quadrupole_coupling_size_MHz": 5.7, "highest_NQR_line_MHz": 1.71}, "Mo2": {"Vzz_1e21_V_per_m2": 8.7, "asymmetry": 0.55, "isotope": "95Mo", "quadrupole_coupling_size_MHz": 4.63, "highest_NQR_line_MHz": 1.32}, "Mo3": {"Vzz_1e21_V_per_m2": 5.61, "asymmetry": 0.88, "isotope": "95Mo", "quadrupole_coupling_size_MHz": 2.98, "highest_NQR_line_MHz": 0.805}, "Mo4": {"Vzz_1e21_V_per_m2": -11.5, "asymmetry": 0.94, "isotope": "95Mo", "quadrupole_coupling_size_MHz": 6.1, "highest_NQR_line_MHz": 1.63}, "O1": {"Vzz_1e21_V_per_m2": -2.32, "asymmetry": 0.69, "isotope": "17O", "quadrupole_coupling_size_MHz": 1.44, "highest_NQR_line_MHz": 0.401}, "O2": {"Vzz_1e21_V_per_m2": 2.71, "asymmetry": 0.49, "isotope": "17O", "quadrupole_coupling_size_MHz": 1.68, "highest_NQR_line_MHz": 0.483}, "O3": {"Vzz_1e21_V_per_m2": -2.38, "asymmetry": 0.78, "isotope": "17O", "quadrupole_coupling_size_MHz": 1.47, "highest_NQR_line_MHz": 0.404}, "O4": {"Vzz_1e21_V_per_m2": 3.81, "asymmetry": 0.22, "isotope": "17O", "quadrupole_coupling_size_MHz": 2.36, "highest_NQR_line_MHz": 0.7}, "O5": {"Vzz_1e21_V_per_m2": 1.32, "asymmetry": 0.77, "isotope": "17O", "quadrupole_coupling_size_MHz": 0.82, "highest_NQR_line_MHz": 0.225}, "O6": {"Vzz_1e21_V_per_m2": 4.32, "asymmetry": 0.38, "isotope": "17O", "quadrupole_coupling_size_MHz": 2.68, "highest_NQR_line_MHz": 0.782}, "O7": {"Vzz_1e21_V_per_m2": -2.07, "asymmetry": 0.82, "isotope": "17O", "quadrupole_coupling_size_MHz": 1.28, "highest_NQR_line_MHz": 0.349}, "O8": {"Vzz_1e21_V_per_m2": 0.7, "asymmetry": 0.23, "isotope": "17O", "quadrupole_coupling_size_MHz": 0.435, "highest_NQR_line_MHz": 0.129}, "O9": {"Vzz_1e21_V_per_m2": -3.02, "asymmetry": 0.84, "isotope": "17O", "quadrupole_coupling_size_MHz": 1.87, "highest_NQR_line_MHz": 0.507}, "O10": {"Vzz_1e21_V_per_m2": 2.93, "asymmetry": 0.1, "isotope": "17O", "quadrupole_coupling_size_MHz": 1.81, "highest_NQR_line_MHz": 0.543}, "O11": {"Vzz_1e21_V_per_m2": 2.03, "asymmetry": 0.7, "isotope": "17O", "quadrupole_coupling_size_MHz": 1.26, "highest_NQR_line_MHz": 0.35}, "O12": {"Vzz_1e21_V_per_m2": 2.67, "asymmetry": 0.48, "isotope": "17O", "quadrupole_coupling_size_MHz": 1.65, "highest_NQR_line_MHz": 0.476}, "O13": {"Vzz_1e21_V_per_m2": 1.39, "asymmetry": 0.85, "isotope": "17O", "quadrupole_coupling_size_MHz": 0.861, "highest_NQR_line_MHz": 0.233}, "O14": {"Vzz_1e21_V_per_m2": 4.11, "asymmetry": 0.42, "isotope": "17O", "quadrupole_coupling_size_MHz": 2.55, "highest_NQR_line_MHz": 0.739}, "O15": {"Vzz_1e21_V_per_m2": 3.02, "asymmetry": 0.35, "isotope": "17O", "quadrupole_coupling_size_MHz": 1.87, "highest_NQR_line_MHz": 0.548}, "O16": {"Vzz_1e21_V_per_m2": 3.49, "asymmetry": 0.48, "isotope": "17O", "quadrupole_coupling_size_MHz": 2.16, "highest_NQR_line_MHz": 0.622}, "O17": {"Vzz_1e21_V_per_m2": -3.23, "asymmetry": 0.61, "isotope": "17O", "quadrupole_coupling_size_MHz": 2.0, "highest_NQR_line_MHz": 0.565}, "O18": {"Vzz_1e21_V_per_m2": 2.0, "asymmetry": 0.24, "isotope": "17O", "quadrupole_coupling_size_MHz": 1.24, "highest_NQR_line_MHz": 0.368}}}, "ground_state": {"method": "r²SCAN", "program": "dft", "energy_above_hull_meV_per_atom": 18, "magnetic_order": "none"}, "notes_on_the_results": {"notes": ["Where the asymmetry is near 1, Vzz's sign and axis say little.", "The remaining notes are on the crystal's structure and ground state.", "The crystal's relaxation moved far from the starting structure.", "Another structure of this formula, one built by analogy in space group P-1, lies 18 meV per atom below the crystal."]}, "run_times": {"this_property": ["r²SCAN single point with electric field gradients (26 atoms, 108 k-points): 28 s on 16 vCPUs (AMD EPYC)."]}}